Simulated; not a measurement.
{"material": "amorphous SiO₂/largely crystalline HfO₂ with an oxide layer of 75% Al and 25% Eu", "family": "dipole layers between amorphous silica and largely crystalline hafnia", "design": {"dopant": "Eu", "codopant": "Al", "share": 75}, "added_cations_1e14_per_cm2": {"Al": 5.44, "Eu": 1.81}, "method": "Learned potentials made this structure. NEP89 quenched the two films, and PET-MAD relaxed them, and then, with every mass set to 25 u, melted the middle of the stack at 5000 K, held it at 3200 K for 4.5 ps, cooled it to 1400 K in 9 ps and then to 100 K, and relaxed it. r²SCAN in VASP at 420 eV (PAW, Γ point, dipole correction) then relaxed it for up to 12 steps, towards 0.12 eV/Å. Atoms tagged 0 stayed where the potentials put them, and those tagged 2 moved as one body. A threshold shift is the vacuum step of a blank, which is the same stack with a layer of HfO₂, less this stack's. The learned potential is poor for open 4f shells, so it melted Y in place of Eu, and only the DFT relaxation tells the two apart. There Eu is trivalent, with its 4f electrons held in the core, so their levels are left out of the gap. Our DFT code has no PAW file of Eu, Gd or Yb with 4f in the core, so VASP calculated these cells. The undoped ones are our DFT code's.", "check_against_measurements": "This method missed its check: for six elements, differences between mean shifts were 0.32 V off, where 0.25 was allowed and predicting no change gives 0.44. That supports a large change's direction, and not its size. The other quantities are unchecked. Measured with Al alone, in other stacks: +40 mV for each 10¹⁴/cm² (Suarez-Segovia et al., IEEE Electron Device Letters), and +0.12 V for 0.56 nm of its oxide (Zheng et al., IEEE Transactions on Electron Devices, 2022). No measured shift was compared for Eu.", "limits": "There is no silicon channel, gate metal or fixed charge, and the layer was put at the interface by hand. The potentials have no explicit long-range electrostatics. PET-MAD's energies favour large dipoles more than r²SCAN's do, so it probably exaggerates differences between layers. The slab's free faces can set its gap. The melt's height is fixed by an assumed volume for each oxide, which the added thickness mostly repeats.", "note": "This is one small glass. Its step scatters from glass to glass by 0.6 to 1.2 V, depending on the layer, so only the mean of many is a prediction. A state's shares are of its weight inside VASP's PAW spheres, and another division would give other shares.", "zero_of_the_shifts": "The blank only adds HfO₂ to HfO₂, which should shift nothing, yet its vacuum step lies 0.26 ± 0.05 V from that of the stack with no layer, for an unknown cause. So the zero of these shifts is unsure by about that much, and those from the blank were mostly more negative than the measured ones.", "threshold_shift_of_all_cells_V": {"mean": 0.061, "standard_error": 0.088, "cells": 125, "mean_from_the_stack_with_no_layer": 0.329}, "r2SCAN": {"vacuum_step_hafnia_less_silica_eV": -0.259, "slab_gap_eV": 4.086, "highest_filled_state_shares": {"O": 0.92, "Si": 0.0, "Hf": 0.08, "Al": 0.0, "Eu": 0.0}, "lowest_empty_state_shares": {"O": 0.35, "Si": 0.09, "Hf": 0.33, "Al": 0.05, "Eu": 0.19}, "threshold_shift_V": -0.475, "largest_force_left_eV_per_angstrom": 0.079, "dopants": {"Al": {"effective_coordination_number": 4.05, "oxygen_bond_angstrom": 1.786, "share_of_its_oxygens_on_Si": 0.43, "share_of_its_oxygens_on_Hf": 0.48}, "Eu": {"effective_coordination_number": 5.77, "oxygen_bond_angstrom": 2.337, "share_of_its_oxygens_on_Si": 0.5, "share_of_its_oxygens_on_Hf": 0.67}}, "Si_O_Si_bridges": 42, "oxygens_on_one_Si": 12, "O_O_bonds": 0}, "structure_from_the_learned_potentials": {"cell_angstrom": [10.5, 10.5, 29.0], "elements": "O O Si O O O O O O O Si O O O Si Si O O Si Si O O Si Si O O Si O Si Si O Si Si Si Si Si O Si Si O Si O Si O O O O O Si O O O O O O Si O O O O O O O Si O O Si O O O O O O Hf Hf Hf O O O Hf O O O O O Hf O O O Hf Hf Hf O O O Hf O O O O O Hf O O O O O O O Hf O O O O Hf O Hf O O Hf Hf O O O Hf O O O O O Hf O Hf Hf Hf Hf O Hf O O O Hf O Hf O Al O O O Al Al Al Al O O O O O O Eu O O Eu Al", "tags": "10100010110100101111011010000011100011111111101011110000100000100001011122112221211122111112122221211212212122121111121221112222222111121112222111111111111111111111", "positions_angstrom": [[8.962, 8.962, 10.241], [10.096, 2.97, 6.271], [0.278, 8.897, 13.802], [10.276, 7.886, 8.394], [8.275, 9.634, 7.751], [0.673, 5.413, 7.513], [8.271, 4.826, 10.554], [6.567, 9.819, 5.606], [1.176, 6.378, 9.964], [8.357, 1.473, 13.551], [7.968, 6.648, 6.62], [7.208, 6.58, 13.624], [10.433, 0.871, 7.816], [6.603, 4.826, 8.612], [5.936, 6.4, 12.652], [10.237, 1.318, 6.261], [5.249, 2.954, 13.234], [0.068, 2.795, 13.131], [9.485, 1.782, 12.427], [1.718, 5.204, 10.949], [8.426, 7.992, 5.764], [2.846, 4.217, 10.282], [5.346, 2.086, 11.809], [3.906, 7.888, 8.17], [1.613, 5.192, 12.695], [9.047, 0.356, 5.637], [1.273, 0.52, 8.647], [5.052, 3.951, 6.791], [8.095, 9.594, 6.138], [8.754, 8.41, 8.703], [6.233, 3.024, 10.777], [3.995, 8.038, 11.149], [3.165, 2.651, 9.938], [2.573, 0.771, 6.107], [4.541, 2.48, 7.241], [5.128, 10.182, 6.271], [1.352, 10.076, 14.096], [1.174, 3.856, 13.621], [10.325, 9.553, 10.991], [5.501, 7.902, 12.017], [6.709, 4.521, 10.254], [3.175, 6.679, 11.439], [4.013, 2.768, 14.292], [1.856, 1.848, 9.406], [4.48, 3.711, 15.561], [2.347, 10.496, 7.542], [5.757, 0.575, 12.18], [4.578, 6.407, 8.021], [9.489, 3.802, 10.274], [0.387, 4.23, 10.88], [5.959, 5.541, 11.288], [9.015, 2.456, 11.039], [7.896, 7.128, 8.189], [5.435, 1.147, 6.953], [3.135, 2.264, 6.445], [9.962, 4.317, 7.233], [10.047, 0.36, 11.904], [4.354, 2.448, 8.848], [2.32, 7.533, 7.931], [6.473, 6.124, 6.263], [8.878, 5.3, 6.51], [1.109, 0.936, 5.426], [4.208, 8.471, 9.638], [0.96, 6.769, 8.407], [9.624, 3.639, 8.68], [4.681, 8.892, 7.156], [5.628, 5.337, 7.414], [3.806, 2.005, 11.27], [3.78, 10.468, 5.347], [3.524, 9.203, 12.141], [2.564, 3.04, 13.705], [0.917, 9.949, 9.835], [5.772, 5.7, 21.642], [7.027, 2.198, 23.224], [8.781, 7.314, 18.021], [6.167, 2.111, 19.569], [8.495, 5.702, 21.829], [5.773, 2.198, 21.641], [5.735, 0.449, 23.598], [3.298, 0.733, 18.136], [5.733, 7.455, 23.598], [2.532, 2.572, 19.216], [7.776, 2.2, 17.912], [4.97, 5.418, 17.625], [0.48, 3.95, 23.59], [9.612, 7.45, 22.117], [5.025, 2.166, 17.834], [9.692, 7.588, 19.948], [7.133, 3.864, 19.746], [3.652, 3.817, 18.014], [4.181, 8.397, 16.378], [7.029, 9.197, 23.224], [3.011, 6.873, 15.916], [3.248, 2.201, 21.838], [5.776, 9.195, 21.64], [9.61, 3.95, 22.116], [0.481, 0.45, 23.591], [4.692, 7.369, 19.996], [8.497, 9.199, 21.83], [4.605, 4.07, 19.843], [9.27, 9.246, 14.202], [4.359, 7.453, 22.128], [9.939, 5.552, 17.458], [8.177, 7.448, 23.647], [2.922, 3.95, 23.65], [5.911, 7.493, 15.871], [5.734, 3.952, 23.599], [2.806, 10.013, 16.51], [8.174, 3.95, 23.642], [1.772, 9.199, 23.223], [9.826, 0.56, 19.986], [0.48, 7.45, 23.591], [4.696, 9.541, 17.932], [7.146, 4.241, 15.876], [5.982, 5.732, 19.486], [1.669, 0.146, 19.054], [0.623, 2.099, 19.557], [0.523, 5.694, 21.634], [0.786, 7.908, 17.807], [1.773, 5.698, 23.222], [7.029, 5.7, 23.223], [9.206, 9.5, 18.028], [4.538, 0.568, 19.97], [7.013, 0.25, 19.204], [9.61, 0.451, 22.118], [3.245, 9.203, 21.838], [2.921, 0.451, 23.653], [3.246, 5.702, 21.836], [0.52, 2.198, 21.636], [8.176, 0.449, 23.645], [4.361, 0.451, 22.129], [7.594, 5.657, 18.227], [8.763, 4.008, 18.347], [0.187, 9.236, 19.395], [5.726, 9.139, 19.597], [4.362, 3.952, 22.126], [4.773, 5.945, 13.74], [5.665, 5.45, 15.684], [2.011, 4.838, 17.417], [0.522, 9.195, 21.636], [8.493, 2.199, 21.829], [1.774, 2.2, 23.222], [2.92, 7.45, 23.651], [0.988, 6.49, 16.534], [9.867, 3.707, 19.956], [2.86, 10.455, 14.828], [4.066, 9.084, 14.474], [0.798, 7.528, 14.589], [7.685, 0.42, 16.086], [8.163, 0.386, 17.837], [7.428, 7.878, 14.829], [5.225, 9.589, 13.002], [8.076, 10.486, 14.408], [6.729, 9.375, 14.038], [0.371, 8.519, 12.167], [0.839, 4.34, 15.142], [7.026, 7.813, 19.012], [2.558, 2.288, 16.767], [10.424, 2.715, 17.649], [2.779, 7.127, 13.589], [8.544, 7.539, 16.094], [4.109, 1.204, 14.706], [6.453, 2.273, 16.037], [1.191, 3.409, 16.656]]}, "structure_after_r2SCAN": {"cell_angstrom": [10.5, 10.5, 29.0], "elements": "O O Si O O O O O O O Si O O O Si Si O O Si Si O O Si Si O O Si O Si Si O Si Si Si Si Si O Si Si O Si O Si O O O O O Si O O O O O O Si O O O O O O O Si O O Si O O O O O O Hf Hf Hf O O O Hf O O O O O Hf O O O Hf Hf Hf O O O Hf O O O O O Hf O O O O O O O Hf O O O O Hf O Hf O O Hf Hf O O O Hf O O O O O Hf O Hf Hf Hf Hf O Hf O O O Hf O Hf O Al O O O Al Al Al Al O O O O O O Eu O O Eu Al", "tags": "10100010110100101111011010000011100011111111101011110000100000100001011122112221211122111112122221211212212122121111121221112222222111121112222111111111111111111111", "positions_angstrom": [[8.951, 8.962, 10.236], [10.096, 2.97, 6.271], [0.238, 8.875, 13.742], [10.276, 7.886, 8.394], [8.275, 9.634, 7.751], [0.673, 5.413, 7.513], [8.284, 4.82, 10.562], [6.567, 9.819, 5.606], [1.122, 6.382, 9.956], [8.323, 1.484, 13.496], [7.968, 6.648, 6.62], [7.146, 6.548, 13.565], [10.433, 0.871, 7.816], [6.603, 4.826, 8.612], [5.886, 6.377, 12.578], [10.237, 1.318, 6.261], [5.277, 2.964, 13.174], [0.068, 2.778, 13.085], [9.478, 1.774, 12.392], [1.744, 5.228, 10.91], [8.426, 7.992, 5.764], [2.859, 4.23, 10.231], [5.356, 2.082, 11.757], [3.906, 7.888, 8.17], [1.568, 5.255, 12.618], [9.047, 0.356, 5.637], [1.273, 0.52, 8.647], [5.052, 3.951, 6.791], [8.095, 9.594, 6.138], [8.754, 8.41, 8.703], [6.259, 2.997, 10.726], [3.989, 8.022, 11.084], [3.157, 2.658, 9.926], [2.573, 0.771, 6.107], [4.541, 2.48, 7.241], [5.128, 10.182, 6.271], [1.364, 10.004, 14.011], [1.148, 3.897, 13.513], [10.327, 9.545, 10.969], [5.474, 7.884, 11.95], [6.728, 4.498, 10.233], [3.169, 6.654, 11.307], [3.982, 2.828, 14.186], [1.85, 1.85, 9.4], [4.44, 3.792, 15.437], [2.347, 10.496, 7.542], [5.745, 0.564, 12.1], [4.578, 6.407, 8.021], [9.508, 3.799, 10.272], [0.43, 4.196, 10.838], [5.936, 5.514, 11.226], [9.023, 2.444, 11.001], [7.896, 7.128, 8.189], [5.435, 1.147, 6.953], [3.135, 2.264, 6.445], [9.962, 4.317, 7.233], [10.056, 0.354, 11.876], [4.354, 2.448, 8.848], [2.32, 7.533, 7.931], [6.473, 6.124, 6.263], [8.878, 5.3, 6.51], [1.109, 0.936, 5.426], [4.236, 8.516, 9.602], [0.96, 6.769, 8.407], [9.624, 3.639, 8.68], [4.681, 8.892, 7.156], [5.628, 5.337, 7.414], [3.802, 2.018, 11.254], [3.78, 10.468, 5.347], [3.499, 9.185, 12.069], [2.569, 3.13, 13.538], [0.917, 9.937, 9.813], [5.752, 5.813, 21.4], [7.007, 2.311, 22.981], [8.749, 7.396, 17.875], [6.156, 2.196, 19.359], [8.475, 5.815, 21.586], [5.753, 2.311, 21.399], [5.715, 0.562, 23.356], [3.28, 0.823, 17.959], [5.713, 7.568, 23.355], [2.499, 2.652, 18.983], [7.766, 2.264, 17.741], [4.93, 5.507, 17.451], [0.46, 4.063, 23.347], [9.591, 7.563, 21.874], [4.997, 2.255, 17.643], [9.681, 7.687, 19.747], [7.085, 3.957, 19.514], [3.645, 3.89, 17.829], [4.144, 8.452, 16.286], [7.009, 9.31, 22.981], [2.977, 6.937, 15.798], [3.227, 2.314, 21.595], [5.755, 9.308, 21.398], [9.589, 4.063, 21.873], [0.461, 0.562, 23.348], [4.655, 7.49, 19.751], [8.477, 9.312, 21.587], [4.567, 4.174, 19.641], [9.241, 9.269, 14.071], [4.339, 7.566, 21.885], [9.906, 5.636, 17.31], [8.156, 7.561, 23.404], [2.901, 4.063, 23.407], [5.846, 7.538, 15.734], [5.713, 4.065, 23.356], [2.76, 10.045, 16.4], [8.154, 4.063, 23.4], [1.752, 9.312, 22.981], [9.787, 0.662, 19.728], [0.459, 7.563, 23.348], [4.743, 9.69, 17.708], [7.133, 4.307, 15.738], [5.946, 5.834, 19.277], [1.658, 0.246, 18.884], [0.591, 2.189, 19.344], [0.503, 5.807, 21.391], [0.824, 7.974, 17.671], [1.753, 5.811, 22.98], [7.008, 5.813, 22.981], [9.218, 9.545, 17.849], [4.519, 0.669, 19.753], [7.012, 0.337, 19.062], [9.59, 0.564, 21.875], [3.225, 9.316, 21.595], [2.9, 0.564, 23.41], [3.225, 5.815, 21.594], [0.5, 2.311, 21.393], [8.156, 0.562, 23.402], [4.341, 0.564, 21.886], [7.559, 5.756, 18.047], [8.712, 4.094, 18.145], [0.204, 9.317, 19.188], [5.718, 9.243, 19.383], [4.341, 4.065, 21.884], [4.708, 5.935, 13.637], [5.646, 5.505, 15.55], [1.988, 4.874, 17.258], [0.502, 9.308, 21.393], [8.473, 2.312, 21.587], [1.754, 2.312, 22.979], [2.899, 7.563, 23.408], [0.975, 6.523, 16.439], [9.831, 3.799, 19.734], [2.839, 10.5, 14.737], [4.078, 9.156, 14.397], [0.693, 7.496, 14.528], [7.706, 0.413, 15.998], [8.21, 0.467, 17.745], [7.361, 7.887, 14.729], [5.203, 9.595, 12.932], [8.056, 10.477, 14.338], [6.712, 9.382, 13.929], [0.385, 8.49, 12.111], [0.808, 4.394, 15.016], [7.003, 7.91, 18.825], [2.526, 2.324, 16.549], [10.38, 2.782, 17.457], [2.713, 7.231, 13.505], [8.498, 7.604, 15.959], [4.064, 1.256, 14.57], [6.459, 2.283, 15.806], [1.17, 3.451, 16.5]]}, "run_times": ["melt and quench of 2 cells with the learned potential PET-MAD, 64 runs (164 atoms): 3,118 to 6,490 s each on 4 vCPUs (AMD EPYC).", "r²SCAN relaxation in VASP, 128 runs (164 atoms): 824 to 10,440 s each on 16 vCPUs (AMD EPYC, Intel Xeon).", "HSE06 single point in VASP, 4 runs (164 atoms): 1,146 to 2,116 s each on 16 vCPUs (AMD EPYC)."]}